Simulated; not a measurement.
{"formula": "Nb3B4", "space_group": "Immm", "property": "dilute substitutional solute", "of": {"solute": "Cu"}, "method": {"name": "r²SCAN supercell, relaxed in a fixed cell and corrected for its strain", "program": "dft", "known_error": "In pure non-magnetic metals, plain r²SCAN missed 22 measured heats of solution by 0.13 eV on average and up to 0.5, 32 changes of volume by 0.6 Å³ and up to 3.8, with transition metals' the worst, and 18 bindings with a vacancy by 0.07 eV and up to 0.2, and all three heats at saturation were 0.3 to 0.7 eV too high; no compound was checked."}, "notes": ["One atom of Cu took the place of one of B or Nb in a supercell of 63 atoms that repeats every 9.4 Å, and the atoms were relaxed in the fixed cell. Each of four unlike sites was calculated.", "An element's sites are numbered in the order in which the structure lists them."], "values": {"replaces": "B", "site": ["B", "4j", 0.5, 0, 0.3678], "heat_of_solution_from_its_element_eV": 1.33, "chemical_potential_of_the_replaced_atom_for_that_heat_from_its_element_eV": -0.75, "heat_of_solution_at_saturation_eV": 1.33, "change_of_volume_Å3_per_solute_atom": 7.5}, "structure": {"cell": {"a": 3.145, "b": 3.302, "c": 14.096}, "sites": [["Nb", "2a", 0, 0, 0], ["Nb", "4j", 0.5, 0, 0.185], ["B", "4i", 0, 0, 0.4358], ["B", "4j", 0.5, 0, 0.3678]], "relaxed_in": "r²SCAN", "starting_structure": "a calculated one from the Materials Project"}, "ground_state": {"method": "r²SCAN", "program": "dft", "energy_above_hull_meV_per_atom": 0, "magnetic_order": "none"}, "notes_on_the_results": {"notes": ["Its heat of solution on B2 is 1.33 eV, counted from fcc Cu (space group Fm-3m). That is for the growth of the host that favours the solute most, with a chemical potential, counted from the element at 0 K, of −0.75 eV for B, in equilibrium with solid Nb₅B₆ from the Materials Project. The heat would be 1.35 eV on B1, 1.69 eV on Nb2 and 2.53 eV on Nb1, in the growth that favours each. So those differences needn't be site preferences. The Cu prefers the site of B2 to that of Nb2 by 0.61 eV where the host is grown poorest in B, and the site of B2 to that of Nb2 by 0.17 eV where it is poorest in Nb. None of the compounds of Cu that were calculated would form first in that growth, so the heat at saturation is the same. The higher the heat at saturation, the less dissolves.", "With the Cu on B2, relaxing moves the nearest atoms: 2 B by 0.11 Å outwards. The Cu ends 0.04 Å off the site, and as nearest neighbours has 2 B at 1.97 Å. By the cell's stress and the host's bulk modulus, each atom of Cu would swell the crystal by 7.5 Å³, or 72% of a mean atom's volume. For the fixed cell's strain, 0.05 eV has been taken off its energy there. For a large misfit, larger cells changed the heats by up to 0.2 eV in our three tests, and may change them by more. The Cu has next to no moment.", "On B1 the Cu would change the volume by +7.8 Å³, and has 3 B at 1.92 to 1.98 Å. On Nb2 it would change the volume by −3.2 Å³, and has 7 B at 2.30 to 2.71 Å. On Nb1 it would change the volume by −1.1 Å³, and has 12 B at 2.23 to 2.74 Å.", "No site between the atoms was calculated. Each cell was relaxed again after the Cu had been pushed 0.3 Å off its place, so that no symmetry could hold it. That lowered the cell's energy by 0.05 eV for the lone Cu on Nb1, and the results above are for that form. A lower form may still have been missed. Zero-point motion and the entropy of vibrations are left out."]}, "run_times": {"this_property": ["Choice of a supercell: 4 s on 16 vCPUs (AMD EPYC).", "r²SCAN single point, 13 runs: from 17 s (7 atoms, 1,728 k-points) to 1.9 min (63 atoms, 192 k-points) on 16 vCPUs (AMD EPYC), summing to 9.6 min.", "r²SCAN relaxation in a fixed cell, 13 runs (63 atoms, 3×3×3 k-mesh): from 13 s (4 steps) to 57 s (7 steps) on 16 vCPUs (AMD EPYC), summing to 6.5 min.", "Together these used 4.3 vCPU-hours.", "Its runs, timed or not, include those on the perfect crystal, but not any shared ones behind its elements' energies and its competing phases."]}}